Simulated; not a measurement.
{"step": "Si3H8* + Cl* → SiH3SiH2SiH2* + HCl*", "face": "CoSi₂(110)", "about": "Part of a network of reactions for the thermal atomic layer deposition of CoSi2 on itself. The slab was cut from the crystal at rev-vdW-DF2's lattice (a = 5.349 Å), and is 7.6 Å thick, with its lowest 60% of atoms held and Co and Si outermost. In rev-vdW-DF2 its surface energy is 16% above that of the lowest face that was tried, (111), at chemical potentials midway between those of the film's equilibria with its two neighbouring solids. In rev-vdW-DF2's tests of this slab with Cl, CO and an adatom, a finer k-mesh than the energies' moved an energy of adsorption by up to 0.03 eV (1.8%), a wider cell (where the site was the same) by 0.02 eV (1.3%), and more held layers by 0.03 eV (1.8%), where the percentages are of those energies' mean size.", "method": "Plane-wave PAW DFT in our DFT code. rev-vdW-DF2 made the structures and vibrations, from starts that learned potentials proposed, and r²SCAN+rVV10, optB88-vdW and RPBE are single points on those structures. optB88-vdW is close kin to rev-vdW-DF2, so their agreement shows little, and RPBE has no dispersion, so it binds large fragments too weakly. A star marks what is adsorbed. Each fragment is alone in its cell on a clean face, where a film that grows is crowded and rough. Energies are electronic, with no zero-point energy unless they say so. The slab is Co30Si60, with its lowest 54 atoms held, in a cell of 1.21 nm² by 30 Å, with a dipole correction. Its k-mesh is 2×2 shifted for structures and 3×3 shifted for energies, which are extrapolated from a Gaussian smearing of 0.2 eV. Each energy had a search for lower electronic states. rev-vdW-DF2's also tested for a magnet, and the other methods have spin only where it found one. Reactants and products are each at their lowest found, and apart, from runs that aren't among those timed here. For a metal complex that any cycle doses, a whole silane, H2, O2, O3 and N2O, that is only among the forms in which it lands from the gas.", "search": "The learned potential PET-MAD began 36 scans and 80 guesses with the bonds half made, and refined the lowest.", "known_errors": ["Against 9 binding energies of H, O and small molecules on Ru, Rh and Ir, derived from measurements, the mean absolute error was 0.33 eV (29% of the mean size) in rev-vdW-DF2, 0.49 (43%) in r²SCAN+rVV10, 0.33 (29%) in optB88-vdW and 0.29 (25%) in RPBE. In rev-vdW-DF2, all of them were too strong. RPBE's error is mostly that of NH₃ and two alkanes, which it binds too weakly or not at all. In rev-vdW-DF2, 7 differences between them of over 0.2 eV (0.61 on average) were 25% off, and 100% had the right sign. So rev-vdW-DF2 missed our pass mark (0.2 eV and 25%, with differences under 50% off and 85% right in sign). Trends between faces are barely tested. No measured case had a halogen, a precursor or a large ligand, or was on Mo or a compound.", "A random 162 steps were searched again on PET-MAD alone, about three times as hard and from another seed. In rev-vdW-DF2 its top was over 0.1 eV lower (about 14% of a typical barrier) in 24, and that much higher in 11. Only 10 of the lower ones were converged saddles that lead to the products, and those were at most 0.5 eV lower.", "As a test of the program alone, VASP made r²SCAN+rVV10 single points on the same structures for 1099 steps of smaller fragments without spin. Its barriers differed from our DFT code's by a mean 0.004 eV (0.6% of their mean size), and by at most 0.03."], "outcome": "Its barrier is unknown, which doesn't show that the step is slow. The search with the potential found no path from these reactants to these products.", "notes": ["Si3H8* has no energy, as it relaxed to SiH3SiHSiH2* + 2 H*."], "doubts": ["Some of these results are doubtful; see the notes after them."], "notes_on_the_results": {"doubts": ["SiH3SiH2SiH2* is 0.46 eV higher in rev-vdW-DF2 in the lowest pose found with no bond past the usual limit."]}, "run_times": ["a search for a fragment's poses with the learned potential PET-MAD (101 atoms): 1,383 s on 16 vCPUs (AMD EPYC).", "a search for a step's saddles with the learned potential PET-MAD (102 atoms): 5,994 s on 16 vCPUs (Intel Xeon)."]}